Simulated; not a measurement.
{"material": "NiAs₂ on 6H-SiC(000-1)", "family": "contacts to silicon carbide", "design": {"semiconductor": "6H-SiC", "face": "(000-1)", "contact": "NiAs2"}, "name": "NiAs₂ on 6H-SiC(000-1)", "semiconductor": "6H-SiC", "semiconductor_face": "(000-1)", "contact": "NiAs2", "contact_structure": "relaxed from COD 9012572", "contact_space_group": "Pnnm", "spin": "none, so any magnetic order is left out", "terminating_element": null, "segregated_element": null, "method": "Periodic cells of alternating semiconductor and contact, each with two interfaces and its own orientation of the contact, which takes the strain. The learned potential PET-MAD chose each cell's endings and arrangement. Our DFT code then relaxed all but the semiconductor's middle in r²SCAN (PAW, 480 eV). A barrier joins r²SCAN's Fermi level to the bulk's HSE06 band edges through the electrostatic potential in that middle, with spin–orbit coupling in the valence edge. It is the named face's, and the interface energy is the mean of that face's and the opposite one's. The interface energy is against the bulk semiconductor and the strained contact, whose strain energy is the learned potential's, at the chemical potentials given, which are in the middle of any range that is left free, and against the pure element for any added atoms. That with no reservoir has each cell at the potentials that favour it least, of those that the two crystals allow. A relaxation has settled once its forces are under 0.12 eV/Å and the next step promises under 0.03 eV, or once they are under 0.35 eV/Å and two steps have gained under 0.03 eV.", "check_against_measurements": {"summary": "This method failed its comparison with measurements on such contacts. Against 8 published barriers of cleanly laid or reacted contacts on bare 6H-SiC, it was 0.39 eV off (root mean square), and 0.18 eV too high on average. Seven more, on oxygen-covered 3C-SiC, were 0.71 eV too low. Over all 15, the difference between two contacts was 0.51 eV off, which is worse than the 0.41 eV of predicting none, and had the right sign in only 12 of 23 pairs that differ by 0.2 eV or more. Most compounds, and interface energies, are unchecked. The calculated gaps are 0.11 to 0.14 eV under the measured ones in Hara's thesis (Kyoto University). So these values are this method's, and aren't known to be a real contact's.", "properties": {}}, "notes": ["on this polar face the barrier is rough, as the potential's slope in the semiconductor's middle is followed in a straight line to the face", "arsenic's chemical potential is against its layers as r²SCAN relaxed them, which lie much further apart than in grey arsenic", "every interface is clean and at 0 K; the search lets the outer 3 to 4 Å of each crystal mix, which for a reactive metal can take up most or all of the contact, as that may be only 11 Å thick", "the search is short and can miss the lowest arrangement, and the barriers have no image lowering or band bending", "the k-mesh is shifted to leave out the zone's centre, so states at a band's very edge aren't sampled; a negative barrier means that the Fermi level lies in the band, and its size is rough", "VASP supplied the band edges' small steps from the k-mesh to the true extrema, and the spin–orbit shift", "the search could add or remove outer atoms, so the element that meets the contact needn't be the one that usually ends this face"], "electron_barrier_eV": 1.2, "hole_barrier_eV": 1.71, "hse06_band_gap_eV": 2.91, "interface_energy_J_per_m2": 1.8, "interface_energy_with_no_reservoir_J_per_m2": 2.34, "values_are": "means over the cells", "cells_without_a_result": 0, "barrier_standard_error_eV": 0.2, "barrier_standard_error_is": "from these cells' scatter", "chemical_potentials_against_the_elements_eV": {"Si": -0.36, "C": -0.36, "Ni": -0.42, "As": -0.21}, "cells": [{"contact_face": "(100)", "contact_strains_percent": [6.6, -0.2], "area_angstrom2": 65.6, "formula": "C64As36Ni22Si71", "electron_barrier_eV": 1.4, "hole_barrier_eV": 1.51, "interface_energy_J_per_m2": 1.8, "rough_electron_barrier_at_the_opposite_face_eV": 1.04, "k_mesh": [4, 4, 1], "largest_force_eV_per_angstrom": 0.085, "relaxation_settled": true, "thickest_mixed_layer_angstrom": 0.0, "contact_atoms": 58, "contact_atoms_over_3.6_angstrom_from_the_semiconductors": 40, "structure_from_the_learned_potential": {"lattice_angstrom": [[6.153, 0.0, 0.0], [0.0, 10.658, 0.0], [2.837, -3.378, 36.745]], "species": ["As", "As", "As", "Ni", "Ni", "Ni", "Ni", "As", "As", "Ni", "As", "As", "As", "Ni", "As", "Si", "Si", "Si", "Si", "Si", "Si", "Si", "Si", "C", "C", "C", "C", "C", "C", "C", "C", "Si", "Si", "Si", "Si", "Si", "Si", "Si", "Si", "C", "C", "C", "C", "C", "C", "C", "C", "Si", "Si", "Si", "Si", "Si", "Si", "Si", "Si", "C", "C", "C", "C", "C", "C", "C", "C", "Si", "Si", "Si", "Si", "Si", "Si", "Si", "Si", "C", "C", "C", "C", "C", "C", "C", "C", "Si", "Si", "Si", "Si", "Si", "Si", "Si", "Si", "C", "C", "C", "C", "C", "C", "C", "C", "Si", "Si", "Si", "Si", "Si", "Si", "Si", "Si", "C", "C", "C", "C", "C", "C", "C", "C", "Si", "Si", "Si", "Si", "Si", "Si", "Si", "Si", "C", "C", "C", "C", "C", "C", "C", "C", "Si", "Si", "Si", "Si", "Si", "Si", "Si", "Si", "C", "C", "C", "C", "C", "C", "C", "C", "Si", "Si", "Si", "Si", "Si", "Si", "Si", "Ni", "Ni", "Ni", "Ni", "As", "As", "As", "As", "As", "As", "Ni", "Ni", "Ni", "As", "As", "As", "As", "As", "As", "Ni", "Ni", "Ni", "As", "As", "As", "As", "As", "As", "Ni", "Ni", "Ni", "As", "As", "As", "As", "As", "As", "Ni", "Ni", "Ni", "As", "As", "As"], "cartesian_positions_angstrom": [[-0.199, 10.312, -15.036], [0.035, 3.255, -15.358], [-0.008, 6.846, -15.168], [4.412, 2.981, -13.962], [2.171, 10.381, -14.25], [2.141, 6.878, -14.17], [2.072, 3.203, -14.331], [5.036, 4.783, -12.686], [5.787, 1.484, -12.761], [6.07, 6.898, -12.796], [0.934, 9.072, -12.689], [1.39, 4.837, -12.751], [3.196, 1.32, -12.71], [4.791, 9.974, -12.75], [3.857, 7.688, -12.666], [6.096, 1.776, -10.373], [0.002, 7.103, -10.457], [4.663, 4.47, -10.355], [4.605, 9.785, -10.46], [1.569, 4.486, -10.394], [1.481, 9.7, -10.378], [3.149, 7.154, -10.383], [3.067, 1.735, -10.368], [3.097, 3.547, -9.842], [0.038, 3.558, -9.775], [1.498, 0.864, -9.822], [1.581, 6.256, -9.794], [3.065, 8.913, -9.755], [4.636, 6.22, -9.723], [6.105, 8.859, -9.736], [4.594, 0.887, -9.718], [0.016, 3.557, -7.866], [3.087, 3.554, -7.889], [1.524, 0.875, -7.88], [1.552, 6.234, -7.882], [4.624, 6.224, -7.85], [3.069, 8.891, -7.863], [6.134, 8.874, -7.861], [4.607, 0.885, -7.844], [1.55, 2.658, -7.274], [4.622, 2.673, -7.259], [0.018, 5.333, -7.257], [3.08, 5.325, -7.262], [3.064, 0.006, -7.245], [6.147, 10.655, -7.246], [1.533, 7.999, -7.248], [4.601, 7.996, -7.233], [6.162, 5.331, -5.352], [1.538, 7.995, -5.349], [-0.0, -0.0, -5.346], [1.544, 2.662, -5.356], [3.078, 5.327, -5.355], [4.611, 7.995, -5.342], [3.071, 10.659, -5.345], [4.618, 2.669, -5.351], [4.618, 6.214, -4.725], [6.152, 8.882, -4.72], [4.613, 0.891, -4.725], [6.158, 3.553, -4.729], [1.543, 6.217, -4.723], [3.074, 8.884, -4.719], [1.536, 0.89, -4.722], [3.078, 3.552, -4.726], [4.615, 6.217, -2.831], [6.153, 8.882, -2.831], [4.615, 0.888, -2.831], [6.153, 3.553, -2.831], [1.538, 6.217, -2.831], [3.077, 8.882, -2.831], [1.538, 0.888, -2.831], [3.077, 3.553, -2.831], [3.077, 7.105, -2.204], [4.615, 9.77, -2.204], [3.077, 1.776, -2.204], [4.615, 4.441, -2.204], [6.153, 7.105, -2.204], [1.538, 9.77, -2.204], [6.153, 1.776, -2.204], [1.538, 4.441, -2.204], [3.077, 7.105, -0.317], [4.615, 9.77, -0.317], [3.077, 1.776, -0.317], [4.615, 4.441, -0.317], [6.153, 7.105, -0.317], [1.538, 9.77, -0.317], [6.153, 1.776, -0.317], [1.538, 4.441, -0.317], [6.153, 5.329, 0.307], [1.538, 7.993, 0.307], [0.0, 0.0, 0.307], [1.538, 2.664, 0.307], [3.077, 5.329, 0.307], [4.615, 7.993, 0.307], [3.077, 10.658, 0.307], [4.615, 2.664, 0.307], [6.153, 5.329, 2.2], [1.538, 7.993, 2.2], [0.0, 0.0, 2.2], [1.538, 2.664, 2.2], [3.077, 5.329, 2.2], [4.615, 7.993, 2.2], [3.077, 10.658, 2.2], [4.615, 2.664, 2.2], [3.077, 7.105, 2.831], [4.615, 9.77, 2.831], [3.077, 1.776, 2.831], [4.615, 4.441, 2.831], [6.153, 7.105, 2.831], [1.538, 9.77, 2.831], [6.153, 1.776, 2.831], [1.538, 4.441, 2.831], [3.066, 7.1, 4.716], [4.617, 9.758, 4.726], [3.081, 1.769, 4.721], [4.621, 4.443, 4.713], [6.162, 7.109, 4.718], [1.532, 9.771, 4.723], [6.148, 1.773, 4.72], [1.54, 4.446, 4.717], [4.621, 6.223, 5.321], [6.16, 8.877, 5.371], [4.617, 0.873, 5.366], [6.162, 3.551, 5.344], [1.529, 6.211, 5.367], [3.067, 8.876, 5.327], [1.533, 0.902, 5.356], [3.079, 3.549, 5.333], [4.62, 6.238, 7.195], [3.088, 3.561, 7.211], [3.028, 8.854, 7.206], [0.011, 3.553, 7.229], [1.531, 0.91, 7.249], [4.608, 0.848, 7.27], [0.031, 8.846, 7.29], [1.522, 6.234, 7.291], [4.629, 2.638, 7.803], [3.096, 5.341, 7.79], [3.041, 10.638, 7.825], [4.595, 8.014, 7.833], [0.014, 10.644, 7.886], [6.119, 5.321, 7.872], [1.554, 2.699, 7.919], [1.553, 7.968, 7.938], [4.581, 2.924, 9.634], [3.306, 5.588, 9.634], [4.157, 8.063, 9.658], [2.742, 10.433, 9.681], [0.355, 10.43, 9.731], [5.734, 5.01, 9.741], [1.798, 2.951, 9.829], [1.961, 7.7, 9.996], [4.578, 10.088, 10.908], [3.284, 1.676, 10.966], [1.72, 4.985, 11.017], [5.958, 8.2, 11.158], [5.879, 1.589, 11.213], [5.858, 5.146, 12.165], [2.672, 6.873, 12.15], [2.942, 10.667, 12.521], [2.821, 3.442, 12.452], [4.962, 7.024, 13.174], [4.964, 3.432, 13.422], [5.033, 10.654, 13.42], [1.107, 7.036, 14.128], [1.118, 3.36, 14.255], [4.165, 5.291, 14.671], [4.231, 8.767, 14.604], [4.223, 1.692, 14.769], [1.112, 10.553, 14.224], [1.911, 5.233, 15.553], [1.954, 8.783, 15.564], [1.957, 1.631, 15.653], [5.82, 5.233, 16.515], [5.826, 8.767, 16.51], [5.86, 1.645, 16.604], [2.744, 3.463, 16.975], [2.728, 7.005, 16.958], [2.766, 10.519, 17.016], [5.019, 3.461, 17.917], [4.996, 6.983, 17.898], [5.026, 10.531, 17.933], [1.112, 3.454, 18.824], [1.115, 6.954, 18.844], [1.141, 10.56, 18.859], [4.194, 5.218, 19.314], [4.181, 8.757, 19.262], [4.291, 1.674, 19.344], [1.924, 5.191, 20.241], [1.908, 8.738, 20.224], [1.98, 1.714, 20.209], [5.797, 5.222, 21.2], [5.814, 8.732, 21.135], [5.927, 1.684, 21.299]]}, "structure_relaxed_in_r2scan": {"lattice_angstrom": [[6.153, 0.0, 0.0], [0.0, 10.658, 0.0], [2.808, -3.413, 36.804]], "species": ["As", "As", "As", "Ni", "Ni", "Ni", "Ni", "As", "As", "Ni", "As", "As", "As", "Ni", "As", "Si", "Si", "Si", "Si", "Si", "Si", "Si", "Si", "C", "C", "C", "C", "C", "C", "C", "C", "Si", "Si", "Si", "Si", "Si", "Si", "Si", "Si", "C", "C", "C", "C", "C", "C", "C", "C", "Si", "Si", "Si", "Si", "Si", "Si", "Si", "Si", "C", "C", "C", "C", "C", "C", "C", "C", "Si", "Si", "Si", "Si", "Si", "Si", "Si", "Si", "C", "C", "C", "C", "C", "C", "C", "C", "Si", "Si", "Si", "Si", "Si", "Si", "Si", "Si", "C", "C", "C", "C", "C", "C", "C", "C", "Si", "Si", "Si", "Si", "Si", "Si", "Si", "Si", "C", "C", "C", "C", "C", "C", "C", "C", "Si", "Si", "Si", "Si", "Si", "Si", "Si", "Si", "C", "C", "C", "C", "C", "C", "C", "C", "Si", "Si", "Si", "Si", "Si", "Si", "Si", "Si", "C", "C", "C", "C", "C", "C", "C", "C", "Si", "Si", "Si", "Si", "Si", "Si", "Si", "Ni", "Ni", "Ni", "Ni", "As", "As", "As", "As", "As", "As", "Ni", "Ni", "Ni", "As", "As", "As", "As", "As", "As", "Ni", "Ni", "Ni", "As", "As", "As", "As", "As", "As", "Ni", "Ni", "Ni", "As", "As", "As", "As", "As", "As", "Ni", "Ni", "Ni", "As", "As", "As"], "cartesian_positions_angstrom": [[-0.192, 10.3, -14.971], [0.041, 3.288, -15.352], [0.009, 6.853, -15.176], [4.416, 2.988, -13.963], [2.197, 10.368, -14.247], [2.168, 6.889, -14.214], [2.108, 3.245, -14.373], [5.058, 4.778, -12.692], [5.798, 1.466, -12.762], [6.065, 6.917, -12.791], [0.925, 9.119, -12.679], [1.384, 4.819, -12.751], [3.194, 1.333, -12.737], [4.78, 9.958, -12.747], [3.84, 7.693, -12.68], [6.096, 1.771, -10.375], [-0.0, 7.101, -10.464], [4.657, 4.471, -10.361], [4.605, 9.781, -10.458], [1.557, 4.478, -10.396], [1.491, 9.7, -10.372], [3.142, 7.15, -10.386], [3.072, 1.735, -10.38], [3.093, 3.545, -9.834], [0.028, 3.555, -9.768], [1.502, 0.862, -9.814], [1.572, 6.247, -9.793], [3.068, 8.903, -9.743], [4.633, 6.219, -9.725], [6.11, 8.857, -9.737], [4.592, 0.88, -9.717], [0.011, 3.552, -7.871], [3.085, 3.55, -7.894], [1.522, 0.871, -7.887], [1.55, 6.233, -7.889], [4.622, 6.22, -7.858], [3.07, 8.889, -7.864], [6.133, 8.868, -7.868], [4.605, 0.878, -7.853], [1.547, 2.654, -7.267], [4.619, 2.666, -7.252], [0.015, 5.329, -7.253], [3.078, 5.321, -7.256], [3.062, 0.002, -7.237], [6.145, 10.648, -7.242], [1.532, 7.995, -7.241], [4.601, 7.99, -7.23], [6.16, 5.329, -5.356], [1.536, 7.992, -5.351], [-0.002, -0.004, -5.35], [1.542, 2.66, -5.36], [3.076, 5.325, -5.358], [4.61, 7.992, -5.346], [3.069, 10.658, -5.348], [4.615, 2.667, -5.355], [4.616, 6.213, -4.722], [6.151, 8.88, -4.716], [4.613, 0.889, -4.722], [6.157, 3.552, -4.726], [1.541, 6.217, -4.72], [3.073, 8.883, -4.715], [1.534, 0.89, -4.719], [3.076, 3.552, -4.723], [4.615, 6.217, -2.831], [6.153, 8.882, -2.831], [4.615, 0.888, -2.831], [6.153, 3.553, -2.831], [1.538, 6.217, -2.831], [3.077, 8.882, -2.831], [1.538, 0.888, -2.831], [3.077, 3.553, -2.831], [3.077, 7.105, -2.204], [4.615, 9.77, -2.204], [3.077, 1.776, -2.204], [4.615, 4.441, -2.204], [6.153, 7.105, -2.204], [1.538, 9.77, -2.204], [6.153, 1.776, -2.204], [1.538, 4.441, -2.204], [3.077, 7.105, -0.317], [4.615, 9.77, -0.317], [3.077, 1.776, -0.317], [4.615, 4.441, -0.317], [6.153, 7.105, -0.317], [1.538, 9.77, -0.317], [6.153, 1.776, -0.317], [1.538, 4.441, -0.317], [6.153, 5.329, 0.307], [1.538, 7.993, 0.307], [0.0, 0.0, 0.307], [1.538, 2.664, 0.307], [3.077, 5.329, 0.307], [4.615, 7.993, 0.307], [3.077, 10.658, 0.307], [4.615, 2.664, 0.307], [6.153, 5.329, 2.2], [1.538, 7.993, 2.2], [0.0, 0.0, 2.2], [1.538, 2.664, 2.2], [3.077, 5.329, 2.2], [4.615, 7.993, 2.2], [3.077, 10.658, 2.2], [4.615, 2.664, 2.2], [3.077, 7.105, 2.831], [4.615, 9.77, 2.831], [3.077, 1.776, 2.831], [4.615, 4.441, 2.831], [6.153, 7.105, 2.831], [1.538, 9.77, 2.831], [6.153, 1.776, 2.831], [1.538, 4.441, 2.831], [3.063, 7.103, 4.718], [4.618, 9.762, 4.728], [3.08, 1.772, 4.723], [4.618, 4.446, 4.717], [6.16, 7.11, 4.717], [1.532, 9.774, 4.724], [6.147, 1.774, 4.721], [1.537, 4.447, 4.719], [4.619, 6.227, 5.319], [6.16, 8.877, 5.363], [4.617, 0.874, 5.36], [6.158, 3.552, 5.338], [1.525, 6.212, 5.361], [3.067, 8.879, 5.324], [1.532, 0.903, 5.349], [3.076, 3.552, 5.335], [4.613, 6.248, 7.19], [3.084, 3.566, 7.215], [3.036, 8.859, 7.206], [0.008, 3.557, 7.222], [1.536, 0.911, 7.239], [4.61, 0.85, 7.265], [0.033, 8.851, 7.279], [1.52, 6.234, 7.285], [4.625, 2.638, 7.798], [3.093, 5.349, 7.788], [3.045, 10.641, 7.819], [4.599, 8.021, 7.833], [0.019, 10.643, 7.874], [6.111, 5.324, 7.868], [1.547, 2.702, 7.915], [1.557, 7.967, 7.92], [4.617, 2.905, 9.632], [3.266, 5.666, 9.625], [4.201, 8.06, 9.672], [2.752, 10.466, 9.664], [0.371, 10.445, 9.715], [5.712, 5.035, 9.726], [1.747, 2.942, 9.828], [1.973, 7.745, 9.999], [4.581, 10.137, 10.902], [3.271, 1.712, 10.971], [1.705, 4.989, 11.013], [5.976, 8.271, 11.196], [5.907, 1.607, 11.199], [5.838, 5.147, 12.146], [2.658, 6.897, 12.165], [2.986, 10.725, 12.567], [2.821, 3.469, 12.46], [4.962, 7.002, 13.198], [4.976, 3.452, 13.438], [5.069, 10.557, 13.449], [1.109, 7.024, 14.13], [1.144, 3.342, 14.262], [4.162, 5.281, 14.697], [4.243, 8.741, 14.649], [4.239, 1.668, 14.734], [1.138, 10.503, 14.212], [1.918, 5.223, 15.566], [1.966, 8.76, 15.597], [1.963, 1.611, 15.662], [5.818, 5.224, 16.539], [5.83, 8.737, 16.547], [5.847, 1.618, 16.614], [2.736, 3.448, 16.974], [2.726, 6.98, 16.979], [2.758, 10.513, 17.048], [5.024, 3.45, 17.922], [5.006, 6.963, 17.919], [5.024, 10.509, 17.96], [1.107, 3.448, 18.843], [1.123, 6.931, 18.879], [1.125, 10.529, 18.902], [4.206, 5.198, 19.348], [4.181, 8.738, 19.305], [4.292, 1.67, 19.343], [1.922, 5.172, 20.271], [1.907, 8.706, 20.275], [1.97, 1.697, 20.218], [5.804, 5.186, 21.228], [5.81, 8.705, 21.182], [5.904, 1.687, 21.295]]}}, {"contact_face": "(010)", "contact_strains_percent": [4.0, -6.7], "area_angstrom2": 65.6, "formula": "C64As43Ni26Si72", "electron_barrier_eV": 1.0, "hole_barrier_eV": 1.91, "interface_energy_J_per_m2": 1.8, "rough_electron_barrier_at_the_opposite_face_eV": 1.3, "k_mesh": [4, 4, 1], "largest_force_eV_per_angstrom": 0.112, "relaxation_settled": true, "thickest_mixed_layer_angstrom": 0.0, "contact_atoms": 69, "contact_atoms_over_3.6_angstrom_from_the_semiconductors": 50, "structure_from_the_learned_potential": {"lattice_angstrom": [[-3.077, 5.329, 0.0], [-7.692, -7.993, 0.0], [-0.601, -2.706, 38.98]], "species": ["As", "As", "As", "As", "As", "As", "As", "Ni", "Ni", "Ni", "Ni", "As", "As", "As", "As", "Si", "Si", "Si", "Si", "Si", "Si", "Si", "Si", "C", "C", "C", "C", "C", "C", "C", "C", "Si", "Si", "Si", "Si", "Si", "Si", "Si", "Si", "C", "C", "C", "C", "C", "C", "C", "C", "Si", "Si", "Si", "Si", "Si", "Si", "Si", "Si", "C", "C", "C", "C", "C", "C", "C", "C", "Si", "Si", "Si", "Si", "Si", "Si", "Si", "Si", "C", "C", "C", "C", "C", "C", "C", "C", "Si", "Si", "Si", "Si", "Si", "Si", "Si", "Si", "C", "C", "C", "C", "C", "C", "C", "C", "Si", "Si", "Si", "Si", "Si", "Si", "Si", "Si", "C", "C", "C", "C", "C", "C", "C", "C", "Si", "Si", "Si", "Si", "Si", "Si", "Si", "Si", "C", "C", "C", "C", "C", "C", "C", "C", "Si", "Si", "Si", "Si", "Si", "Si", "Si", "Si", "C", "C", "C", "C", "C", "C", "C", "C", "Si", "Si", "Si", "Si", "Si", "Si", "Si", "Si", "Ni", "Ni", "Ni", "Ni", "Ni", "Ni", "As", "As", "As", "As", "As", "As", "As", "As", "Ni", "Ni", "Ni", "Ni", "As", "As", "As", "As", "As", "As", "As", "As", "Ni", "Ni", "Ni", "Ni", "As", "As", "As", "As", "As", "As", "As", "As", "Ni", "Ni", "Ni", "Ni", "As", "As", "As", "As", "As", "As", "As", "As", "Ni", "Ni", "Ni", "Ni"], "cartesian_positions_angstrom": [[-5.691, -0.637, -15.225], [-6.726, -3.902, -15.19], [-4.331, 2.558, -15.17], [-7.643, -7.502, -15.111], [-4.222, -3.182, -13.844], [-2.934, -0.128, -13.703], [-9.216, -4.966, -13.635], [-3.526, 2.038, -12.95], [-5.004, -1.101, -12.954], [-9.722, -2.747, -12.91], [-6.184, -3.704, -12.807], [-7.544, -1.851, -12.565], [-7.18, -5.803, -12.528], [-1.041, -1.058, -12.524], [-5.614, 1.136, -12.496], [-3.103, 1.796, -10.53], [-4.628, -0.939, -10.507], [-6.178, -3.545, -10.497], [-9.276, -3.451, -10.467], [-7.685, -0.96, -10.332], [-6.128, 1.7, -10.306], [-7.695, -6.135, -10.29], [-1.525, -0.888, -10.29], [-4.634, -4.474, -9.805], [-1.557, 0.92, -9.808], [-3.079, -1.813, -9.809], [-3.056, 3.552, -9.761], [-7.738, -4.353, -9.764], [-4.568, 0.835, -9.755], [-6.127, -1.799, -9.736], [-9.26, -1.735, -9.694], [-4.627, -4.448, -7.881], [-1.545, 0.902, -7.879], [-4.594, 0.868, -7.879], [-3.063, 3.55, -7.875], [-3.076, -1.79, -7.881], [-7.708, -4.399, -7.872], [-6.142, -1.78, -7.864], [-9.239, -1.763, -7.828], [-4.606, 2.654, -7.267], [-6.152, 0.0, -7.259], [-4.606, -2.674, -7.253], [-3.063, -0.014, -7.254], [-0.012, 0.002, -7.248], [-6.171, -5.306, -7.246], [-9.226, -5.324, -7.244], [-7.693, -2.643, -7.227], [-7.69, -2.656, -5.34], [-6.152, 0.001, -5.358], [-4.613, 2.661, -5.36], [-6.157, -5.318, -5.348], [-4.61, -2.668, -5.352], [-3.072, -0.005, -5.352], [-9.228, -5.326, -5.347], [-0.005, 0.001, -5.349], [-9.234, -1.77, -4.721], [-4.613, -4.441, -4.72], [-3.073, -1.78, -4.724], [-7.694, -4.435, -4.716], [-6.148, -1.775, -4.721], [-4.612, 0.885, -4.727], [-3.078, 3.552, -4.724], [-1.54, 0.89, -4.72], [-9.23, -1.776, -2.831], [-4.615, -4.441, -2.831], [-3.077, -1.776, -2.831], [-7.692, -4.441, -2.831], [-6.153, -1.776, -2.831], [-4.615, 0.888, -2.831], [-3.077, 3.553, -2.831], [-1.538, 0.888, -2.831], [-7.692, -6.217, -2.204], [-6.153, -3.553, -2.204], [-4.615, -0.888, -2.204], [-9.23, -3.553, -2.204], [-7.692, -0.888, -2.204], [-6.153, 1.776, -2.204], [-1.538, -0.888, -2.204], [-3.077, 1.776, -2.204], [-7.692, -6.217, -0.317], [-6.153, -3.553, -0.317], [-4.615, -0.888, -0.317], [-9.23, -3.553, -0.317], [-7.692, -0.888, -0.317], [-6.153, 1.776, -0.317], [-1.538, -0.888, -0.317], [-3.077, 1.776, -0.317], [-7.692, -2.664, 0.307], [-6.153, 0.0, 0.307], [-4.615, 2.664, 0.307], [-6.153, -5.329, 0.307], [-4.615, -2.664, 0.307], [-3.077, 0.0, 0.307], [-9.23, -5.329, 0.307], [0.0, 0.0, 0.307], [-7.692, -2.664, 2.2], [-6.153, 0.0, 2.2], [-4.615, 2.664, 2.2], [-6.153, -5.329, 2.2], [-4.615, -2.664, 2.2], [-3.077, 0.0, 2.2], [-9.23, -5.329, 2.2], [0.0, 0.0, 2.2], [-7.692, -6.217, 2.831], [-6.153, -3.553, 2.831], [-4.615, -0.888, 2.831], [-9.23, -3.553, 2.831], [-7.692, -0.888, 2.831], [-6.153, 1.776, 2.831], [-1.538, -0.888, 2.831], [-3.077, 1.776, 2.831], [-7.687, -6.21, 4.718], [-6.153, -3.562, 4.737], [-4.627, -0.886, 4.717], [-9.225, -3.557, 4.723], [-7.683, -0.89, 4.719], [-6.162, 1.772, 4.706], [-1.534, -0.893, 4.706], [-3.079, 1.777, 4.703], [-9.217, -1.773, 5.333], [-4.608, -4.45, 5.377], [-3.084, -1.781, 5.308], [-7.695, -4.44, 5.396], [-6.158, -1.789, 5.377], [-4.622, 0.902, 5.336], [-3.072, 3.542, 5.353], [-1.539, 0.89, 5.312], [-3.094, -1.776, 7.169], [-1.54, 0.884, 7.178], [-9.212, -1.769, 7.206], [-4.614, 0.916, 7.217], [-3.068, 3.545, 7.247], [-6.165, -1.808, 7.281], [-4.595, -4.458, 7.287], [-7.704, -4.44, 7.314], [-10.765, -2.658, 7.755], [-3.08, -0.001, 7.756], [-6.107, -0.018, 7.863], [-6.14, -5.327, 7.89], [-4.601, -2.685, 7.878], [-4.638, 2.714, 7.859], [-1.551, 2.617, 7.911], [-7.726, -2.66, 7.973], [-7.548, -7.677, 9.568], [-3.224, -0.198, 9.599], [-5.756, -0.219, 9.707], [-6.264, -5.628, 9.762], [-4.437, -2.381, 9.749], [-4.842, 2.998, 9.737], [-1.526, 2.338, 9.828], [-8.051, -2.541, 9.94], [-3.473, 1.595, 10.91], [-1.502, -0.064, 11.041], [-10.015, -3.871, 11.021], [-7.469, -0.571, 11.073], [-6.061, 1.651, 11.106], [-7.679, -4.49, 11.15], [-5.468, -3.77, 11.628], [-5.272, -0.237, 12.26], [-7.594, -6.722, 12.284], [-4.194, 3.29, 12.3], [-2.309, 0.716, 13.29], [-8.826, -3.998, 13.295], [-3.4, -2.727, 13.485], [-7.682, -0.729, 13.466], [-4.16, -0.578, 14.287], [-2.989, 2.821, 14.268], [-9.556, -1.886, 14.263], [-5.255, -3.914, 14.29], [-7.17, -4.995, 14.942], [-6.024, -1.775, 14.994], [-0.652, -0.362, 15.004], [-4.82, 1.598, 15.056], [-4.459, -4.387, 16.428], [-3.305, -1.074, 16.418], [-8.7, -2.377, 16.378], [-2.144, 2.272, 16.389], [-6.83, -1.236, 17.172], [-5.664, 2.078, 17.203], [-7.984, -4.555, 17.129], [-1.443, 0.083, 17.173], [-6.126, -3.408, 17.939], [-4.951, -0.115, 17.97], [-7.274, -6.742, 17.912], [-3.788, 3.22, 17.946], [-7.675, -0.722, 19.327], [-3.404, -2.763, 19.356], [-8.834, -4.084, 19.278], [-2.245, 0.528, 19.349], [-5.308, -3.846, 20.096], [-4.127, -0.587, 20.137], [-9.527, -1.905, 20.071], [-2.964, 2.704, 20.101], [-7.157, -5.058, 20.762], [-6.051, -1.65, 20.894], [-0.576, -0.446, 20.889], [-4.837, 1.603, 20.911], [-4.524, -4.252, 22.28], [-3.275, -1.087, 22.293], [-8.754, -2.377, 22.299], [-2.092, 2.16, 22.255], [-6.92, -1.109, 23.029], [-5.651, 2.076, 23.089], [-7.986, -4.571, 22.841], [-1.378, -0.022, 23.075]]}, "structure_relaxed_in_r2scan": {"lattice_angstrom": [[-3.077, 5.329, 0.0], [-7.692, -7.993, 0.0], [-0.591, -2.687, 39.005]], "species": ["As", "As", "As", "As", "As", "As", "As", "Ni", "Ni", "Ni", "Ni", "As", "As", "As", "As", "Si", "Si", "Si", "Si", "Si", "Si", "Si", "Si", "C", "C", "C", "C", "C", "C", "C", "C", "Si", "Si", "Si", "Si", "Si", "Si", "Si", "Si", "C", "C", "C", "C", "C", "C", "C", "C", "Si", "Si", "Si", "Si", "Si", "Si", "Si", "Si", "C", "C", "C", "C", "C", "C", "C", "C", "Si", "Si", "Si", "Si", "Si", "Si", "Si", "Si", "C", "C", "C", "C", "C", "C", "C", "C", "Si", "Si", "Si", "Si", "Si", "Si", "Si", "Si", "C", "C", "C", "C", "C", "C", "C", "C", "Si", "Si", "Si", "Si", "Si", "Si", "Si", "Si", "C", "C", "C", "C", "C", "C", "C", "C", "Si", "Si", "Si", "Si", "Si", "Si", "Si", "Si", "C", "C", "C", "C", "C", "C", "C", "C", "Si", "Si", "Si", "Si", "Si", "Si", "Si", "Si", "C", "C", "C", "C", "C", "C", "C", "C", "Si", "Si", "Si", "Si", "Si", "Si", "Si", "Si", "Ni", "Ni", "Ni", "Ni", "Ni", "Ni", "As", "As", "As", "As", "As", "As", "As", "As", "Ni", "Ni", "Ni", "Ni", "As", "As", "As", "As", "As", "As", "As", "As", "Ni", "Ni", "Ni", "Ni", "As", "As", "As", "As", "As", "As", "As", "As", "Ni", "Ni", "Ni", "Ni", "As", "As", "As", "As", "As", "As", "As", "As", "Ni", "Ni", "Ni", "Ni"], "cartesian_positions_angstrom": [[-5.744, -0.604, -15.162], [-6.783, -3.873, -15.159], [-4.35, 2.557, -15.176], [-7.623, -7.506, -15.127], [-4.232, -3.194, -13.793], [-2.887, -0.161, -13.697], [-9.192, -4.999, -13.616], [-3.522, 2.028, -12.955], [-4.957, -1.068, -12.944], [-9.725, -2.772, -12.918], [-6.225, -3.682, -12.8], [-7.574, -1.807, -12.627], [-7.166, -5.818, -12.54], [-1.024, -1.071, -12.527], [-5.596, 1.142, -12.491], [-3.114, 1.799, -10.504], [-4.634, -0.929, -10.495], [-6.173, -3.55, -10.49], [-9.279, -3.459, -10.46], [-7.684, -0.952, -10.36], [-6.126, 1.707, -10.302], [-7.689, -6.146, -10.3], [-1.525, -0.894, -10.295], [-4.63, -4.471, -9.798], [-1.556, 0.917, -9.81], [-3.08, -1.807, -9.802], [-3.059, 3.554, -9.75], [-7.733, -4.365, -9.763], [-4.573, 0.842, -9.739], [-6.133, -1.799, -9.744], [-9.253, -1.74, -9.699], [-4.623, -4.452, -7.885], [-1.545, 0.904, -7.883], [-4.592, 0.867, -7.872], [-3.061, 3.548, -7.871], [-3.078, -1.79, -7.882], [-7.705, -4.4, -7.875], [-6.141, -1.78, -7.873], [-9.236, -1.764, -7.838], [-4.606, 2.655, -7.259], [-6.148, -0.001, -7.251], [-4.607, -2.675, -7.248], [-3.06, -0.014, -7.247], [-0.008, 0.003, -7.247], [-6.166, -5.308, -7.244], [-9.222, -5.322, -7.239], [-7.69, -2.642, -7.226], [-7.69, -2.657, -5.344], [-6.151, -0.001, -5.356], [-4.611, 2.662, -5.359], [-6.156, -5.319, -5.351], [-4.61, -2.668, -5.353], [-3.07, -0.005, -5.352], [-9.227, -5.327, -5.348], [-0.004, 0.002, -5.352], [-9.234, -1.772, -4.719], [-4.613, -4.442, -4.718], [-3.073, -1.78, -4.72], [-7.694, -4.436, -4.713], [-6.149, -1.776, -4.717], [-4.611, 0.886, -4.723], [-3.077, 3.553, -4.72], [-1.539, 0.89, -4.716], [-9.23, -1.776, -2.831], [-4.615, -4.441, -2.831], [-3.077, -1.776, -2.831], [-7.692, -4.441, -2.831], [-6.153, -1.776, -2.831], [-4.615, 0.888, -2.831], [-3.077, 3.553, -2.831], [-1.538, 0.888, -2.831], [-7.692, -6.217, -2.204], [-6.153, -3.553, -2.204], [-4.615, -0.888, -2.204], [-9.23, -3.553, -2.204], [-7.692, -0.888, -2.204], [-6.153, 1.776, -2.204], [-1.538, -0.888, -2.204], [-3.077, 1.776, -2.204], [-7.692, -6.217, -0.317], [-6.153, -3.553, -0.317], [-4.615, -0.888, -0.317], [-9.23, -3.553, -0.317], [-7.692, -0.888, -0.317], [-6.153, 1.776, -0.317], [-1.538, -0.888, -0.317], [-3.077, 1.776, -0.317], [-7.692, -2.664, 0.307], [-6.153, 0.0, 0.307], [-4.615, 2.664, 0.307], [-6.153, -5.329, 0.307], [-4.615, -2.664, 0.307], [-3.077, 0.0, 0.307], [-9.23, -5.329, 0.307], [0.0, 0.0, 0.307], [-7.692, -2.664, 2.2], [-6.153, 0.0, 2.2], [-4.615, 2.664, 2.2], [-6.153, -5.329, 2.2], [-4.615, -2.664, 2.2], [-3.077, 0.0, 2.2], [-9.23, -5.329, 2.2], [0.0, 0.0, 2.2], [-7.692, -6.217, 2.831], [-6.153, -3.553, 2.831], [-4.615, -0.888, 2.831], [-9.23, -3.553, 2.831], [-7.692, -0.888, 2.831], [-6.153, 1.776, 2.831], [-1.538, -0.888, 2.831], [-3.077, 1.776, 2.831], [-7.688, -6.209, 4.72], [-6.155, -3.562, 4.74], [-4.628, -0.886, 4.715], [-9.227, -3.558, 4.726], [-7.686, -0.887, 4.717], [-6.162, 1.772, 4.704], [-1.534, -0.888, 4.708], [-3.079, 1.781, 4.705], [-9.217, -1.773, 5.329], [-4.606, -4.448, 5.372], [-3.084, -1.779, 5.294], [-7.697, -4.442, 5.399], [-6.162, -1.786, 5.369], [-4.62, 0.902, 5.334], [-3.075, 3.546, 5.357], [-1.54, 0.896, 5.315], [-3.092, -1.773, 7.147], [-1.541, 0.895, 7.182], [-9.209, -1.768, 7.2], [-4.608, 0.917, 7.214], [-3.075, 3.552, 7.257], [-6.166, -1.803, 7.271], [-4.589, -4.45, 7.281], [-7.705, -4.445, 7.328], [-10.764, -2.646, 7.757], [-3.069, -0.003, 7.75], [-6.099, -0.013, 7.864], [-6.128, -5.327, 7.88], [-4.599, -2.673, 7.846], [-4.649, 2.715, 7.851], [-1.563, 2.622, 7.938], [-7.722, -2.661, 7.972], [-7.564, -7.63, 9.56], [-3.162, -0.226, 9.592], [-5.75, -0.202, 9.709], [-6.21, -5.647, 9.747], [-4.437, -2.366, 9.71], [-4.939, 2.976, 9.719], [-1.614, 2.362, 9.874], [-8.004, -2.563, 9.931], [-3.649, 1.511, 10.876], [-1.474, -0.004, 11.071], [-9.85, -3.642, 11.091], [-7.409, -0.624, 11.084], [-6.186, 1.651, 11.086], [-7.625, -4.559, 11.134], [-5.446, -3.855, 11.618], [-5.143, -0.136, 12.233], [-7.49, -6.758, 12.265], [-4.017, 3.302, 12.291], [-2.303, 0.685, 13.332], [-8.854, -4.005, 13.333], [-3.388, -2.728, 13.464], [-7.671, -0.709, 13.462], [-4.15, -0.593, 14.318], [-2.966, 2.792, 14.317], [-9.555, -1.887, 14.303], [-5.251, -3.907, 14.322], [-7.166, -5.002, 14.961], [-6.027, -1.76, 15.004], [-0.678, -0.368, 14.998], [-4.838, 1.586, 15.041], [-4.478, -4.378, 16.462], [-3.291, -1.106, 16.439], [-8.71, -2.361, 16.421], [-2.132, 2.262, 16.435], [-6.83, -1.219, 17.212], [-5.652, 2.063, 17.231], [-7.976, -4.531, 17.169], [-1.438, 0.09, 17.208], [-6.111, -3.381, 17.972], [-4.914, -0.116, 17.977], [-7.273, -6.702, 17.923], [-3.767, 3.242, 17.96], [-7.679, -0.699, 19.371], [-3.376, -2.775, 19.393], [-8.822, -4.054, 19.319], [-2.216, 0.533, 19.392], [-5.31, -3.824, 20.132], [-4.111, -0.613, 20.155], [-9.546, -1.876, 20.09], [-2.949, 2.69, 20.122], [-7.168, -5.047, 20.808], [-6.067, -1.64, 20.933], [-0.567, -0.468, 20.907], [-4.834, 1.569, 20.924], [-4.594, -4.226, 22.356], [-3.295, -1.109, 22.338], [-8.816, -2.346, 22.354], [-2.082, 2.13, 22.279], [-6.95, -1.074, 23.062], [-5.649, 2.06, 23.095], [-8.009, -4.528, 22.866], [-1.374, -0.032, 23.073]]}}], "notes_on_the_results": {"notes": ["the search could add or remove atoms at the chemical potentials given, as if from a reservoir, and the interface energy includes what that gained; had the two crystals been their only source, with pure elements left over, the same cells would give 2.34 J/m², or less if those elements reacted in turn"]}, "run_times": ["structure search with the learned potential PET-MAD, 2 runs (193 to 205 atoms): 819 to 1,148 s each on 16 vCPUs (AMD EPYC, Intel Xeon).", "r²SCAN relaxation in our DFT code, 2 runs (193 to 205 atoms): 246 to 248 s each on 16 vCPUs (AMD EPYC, Intel Xeon).", "r²SCAN single point in our DFT code (193 atoms): 2,790 s on 16 vCPUs (Intel Xeon).", "r²SCAN single point in our DFT code (205 atoms): 665 s on 16 vCPUs (Intel Xeon)."]}